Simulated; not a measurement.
{"material": "amorphous SiO₂/largely crystalline HfO₂ with an oxide layer of 75% Sc and 25% Mg", "family": "dipole layers between amorphous silica and largely crystalline hafnia", "design": {"dopant": "Mg", "codopant": "Sc", "share": 75}, "added_cations_1e14_per_cm2": {"Mg": 1.81, "Sc": 5.44}, "method": "Learned potentials made this structure. NEP89 quenched the two films, and PET-MAD relaxed them, and then, with every mass set to 25 u, melted the middle of the stack at 5000 K, held it at 3200 K for 4.5 ps, cooled it to 1400 K in 9 ps and then to 100 K, and relaxed it. r²SCAN at 500 eV (PAW, Γ point, dipole correction) then relaxed it for up to 12 steps, towards 0.12 eV/Å. Atoms tagged 0 stayed where the potentials put them, and those tagged 2 moved as one body. The undoped stacks' and crystalline oxides' values were calculated beforehand in the DFT code, with the same PAW files. A threshold shift is the vacuum step of a blank, which is the same stack with a layer of HfO₂, less this stack's.", "check_against_measurements": "This method missed its check: for six elements, differences between mean shifts were 0.32 V off, where 0.25 was allowed and predicting no change gives 0.44. That supports a large change's direction, and not its size. The other quantities are unchecked. Measured with Sc alone, in other stacks: −0.05 V for a whole film of its oxide, with fixed charge taken out (Adachi et al., ECS Transactions 11(4), 157, 2007).", "limits": "There is no silicon channel, gate metal or fixed charge, and the layer was put at the interface by hand. The potentials have no explicit long-range electrostatics. PET-MAD's energies favour large dipoles more than r²SCAN's do, so it probably exaggerates differences between layers. The slab's free faces can set its gap. The melt's height is fixed by an assumed volume for each oxide, which the added thickness mostly repeats.", "note": "This is one small glass. Its step scatters from glass to glass by 0.6 to 1.2 V, depending on the layer, so only the mean of many is a prediction. A state's shares are as the DFT code divides it among the atoms, and another division would give other shares.", "zero_of_the_shifts": "The blank only adds HfO₂ to HfO₂, which should shift nothing, yet its vacuum step lies 0.26 ± 0.05 V from that of the stack with no layer, for an unknown cause. So the zero of these shifts is unsure by about that much, and those from the blank were mostly more negative than the measured ones. This layer's mean shift is negative from the blank and positive from the stack with no layer, so the calculation doesn't show which way it moves a threshold.", "threshold_shift_of_all_cells_V": {"mean": -0.183, "standard_error": 0.07, "cells": 128, "mean_from_the_stack_with_no_layer": 0.082}, "r2SCAN": {"vacuum_step_hafnia_less_silica_eV": -1.946, "slab_gap_eV": 3.857, "highest_filled_state_shares": {"O": 0.95, "Si": 0.04, "Hf": 0.0, "Sc": 0.0, "Mg": 0.02}, "lowest_empty_state_shares": {"O": 0.39, "Si": 0.0, "Hf": 0.6, "Sc": 0.01, "Mg": 0.0}, "threshold_shift_V": 1.172, "largest_force_left_eV_per_angstrom": 1.91, "dopants": {"Mg": {"effective_coordination_number": 3.86, "oxygen_bond_angstrom": 1.961, "share_of_its_oxygens_on_Si": 0.67, "share_of_its_oxygens_on_Hf": 0.17}, "Sc": {"effective_coordination_number": 4.96, "oxygen_bond_angstrom": 2.087, "share_of_its_oxygens_on_Si": 0.5, "share_of_its_oxygens_on_Hf": 0.54}}, "Si_O_Si_bridges": 42, "oxygens_on_one_Si": 13, "O_O_bonds": 0}, "structure_from_the_learned_potentials": {"cell_angstrom": [10.5, 10.5, 28.0], "elements": "O O O O O O Si O O O O Si O Si O O O O O O Si Si O O O Si O O Si Si O O Si O O O Si Si O O O Si O Si O Si O O O O O Si Si Si O O Si Si O Si O Si O Si O O O Si O O O Si O O O Hf O O O Hf Hf Hf O O O Hf Hf O O O O O O O O O O O Hf O O Hf O Hf O Hf O O Hf Hf O O Hf O O Hf Hf Hf O O O O O Hf Hf Hf O O O O O O Hf O O O Hf Hf O O Hf Hf O O O O O Sc Sc O Sc Sc O Sc Mg Sc O O O O O O Mg", "tags": "1000110101101101010001000110101111010011010010111001100011011011001000101211222212112122121222211111122121122121211221122221211112122112111222121111111111111111111", "positions_angstrom": [[8.558, 0.99, 13.423], [0.661, 9.747, 8.019], [6.392, 0.08, 5.755], [7.056, 6.276, 7.644], [6.762, 2.09, 11.008], [6.665, 5.008, 9.845], [3.548, 4.322, 8.266], [3.638, 2.404, 12.394], [1.014, 5.761, 5.396], [1.515, 9.435, 10.638], [5.772, 3.712, 13.947], [2.032, 4.522, 5.695], [3.792, 1.47, 15.334], [6.87, 9.146, 9.838], [0.21, 8.219, 5.901], [8.668, 1.958, 9.202], [8.786, 9.761, 6.744], [3.527, 5.455, 9.417], [6.623, 9.384, 8.169], [3.448, 2.837, 8.914], [7.683, 5.137, 8.575], [7.207, 0.32, 13.924], [4.848, 4.446, 7.297], [6.923, 8.059, 5.819], [3.56, 4.6, 5.044], [0.007, 5.515, 9.2], [2.805, 4.886, 11.864], [0.083, 6.417, 7.808], [1.519, 10.348, 9.283], [8.781, 2.547, 7.769], [7.418, 7.629, 10.217], [5.551, 6.514, 11.705], [2.178, 8.66, 11.922], [5.568, 9.32, 10.769], [0.452, 0.403, 5.641], [1.762, 3.555, 13.95], [10.4, 6.648, 6.198], [6.131, 1.59, 6.322], [0.25, 3.873, 9.464], [9.365, 7.068, 13.766], [1.228, 3.154, 5.246], [0.223, 2.533, 10.405], [7.602, 1.926, 6.881], [0.953, 1.858, 6.208], [1.105, 6.174, 10.197], [5.069, 4.354, 5.69], [8.948, 5.678, 9.537], [5.803, 1.074, 13.499], [9.459, 2.022, 11.367], [2.431, 1.623, 6.817], [10.278, 2.245, 7.262], [2.424, 3.448, 12.492], [8.079, 1.374, 10.61], [3.51, 1.493, 8.009], [5.62, 2.829, 5.37], [5.017, 1.381, 7.475], [8.571, 5.638, 13.705], [6.949, 6.226, 10.981], [8.871, 6.285, 5.711], [2.651, 5.972, 10.683], [0.862, 1.279, 9.643], [7.275, 6.494, 6.053], [7.888, 5.68, 12.219], [0.272, 7.682, 14.336], [2.263, 4.556, 7.307], [8.531, 4.134, 7.637], [7.994, 10.262, 10.35], [10.399, 9.663, 6.574], [6.222, 5.468, 5.298], [3.064, 0.186, 8.818], [1.16, 7.98, 12.971], [7.186, 9.444, 6.634], [6.063, 9.055, 16.909], [3.952, 10.346, 22.944], [3.918, 1.538, 19.296], [9.149, 8.203, 18.759], [9.188, 2.7, 20.943], [7.448, 7.906, 22.899], [7.454, 10.349, 22.947], [5.699, 3.947, 22.527], [3.694, 5.557, 17.633], [7.451, 1.289, 21.422], [0.543, 1.526, 15.215], [9.485, 4.318, 17.574], [3.95, 2.654, 22.894], [0.257, 10.415, 16.573], [3.954, 6.534, 21.421], [9.201, 0.17, 21.133], [2.141, 9.628, 17.032], [3.948, 5.097, 22.952], [5.222, 7.19, 14.405], [2.194, 2.693, 20.941], [0.454, 5.093, 22.956], [9.196, 7.947, 20.941], [5.703, 0.171, 21.13], [5.65, 6.385, 17.134], [6.308, 3.868, 16.688], [6.879, 9.225, 13.706], [2.293, 2.82, 18.91], [7.395, 3.995, 19.055], [2.154, 1.623, 17.378], [5.704, 9.199, 22.519], [5.697, 2.697, 20.939], [5.484, 5.272, 15.036], [7.449, 5.098, 22.956], [7.591, 5.348, 17.59], [7.381, 6.697, 19.196], [0.444, 2.651, 22.897], [9.198, 3.948, 22.531], [5.691, 8.055, 18.735], [5.703, 5.418, 21.137], [4.09, 4.019, 18.838], [7.451, 6.537, 21.427], [4.014, 9.287, 18.783], [7.383, 9.272, 19.1], [2.205, 9.196, 22.519], [0.455, 6.531, 21.424], [9.139, 2.706, 18.79], [9.042, 6.802, 17.239], [2.21, 7.943, 20.935], [7.444, 2.655, 22.899], [3.958, 7.904, 22.892], [9.202, 5.421, 21.144], [2.124, 8.412, 18.741], [3.951, 1.285, 21.419], [0.403, 5.877, 17.228], [0.454, 2.056, 19.366], [8.916, 9.359, 17.001], [0.373, 6.797, 19.164], [0.46, 7.902, 22.891], [9.211, 1.306, 17.394], [2.203, 5.415, 21.134], [9.202, 9.2, 22.524], [7.162, 0.693, 15.53], [7.517, 5.903, 15.045], [0.452, 10.342, 22.95], [7.449, 0.146, 17.541], [5.739, 2.8, 18.811], [4.072, 6.76, 19.293], [2.199, 0.167, 21.13], [0.45, 1.283, 21.424], [2.2, 3.947, 22.527], [2.251, 6.917, 17.419], [5.704, 7.946, 20.935], [1.113, 2.838, 11.734], [3.325, 9.517, 12.7], [7.424, 1.484, 19.252], [2.222, 2.77, 15.677], [10.036, 2.395, 13.584], [0.159, 9.107, 15.084], [3.737, 0.334, 17.427], [5.718, 2.192, 15.426], [5.619, 1.361, 17.39], [5.111, 8.275, 12.374], [3.834, 0.743, 13.444], [6.755, 8.022, 15.309], [0.32, 9.394, 18.725], [1.789, 4.317, 17.567], [0.725, 6.501, 15.369], [3.09, 7.429, 11.287], [3.781, 4.604, 15.841], [9.281, 4.205, 13.908], [5.594, 2.706, 12.29]]}, "structure_after_r2SCAN": {"cell_angstrom": [10.5, 10.5, 28.0], "elements": "O O O O O O Si O O O O Si O Si O O O O O O Si Si O O O Si O O Si Si O O Si O O O Si Si O O O Si O Si O Si O O O O O Si Si Si O O Si Si O Si O Si O Si O O O Si O O O Si O O O Hf O O O Hf Hf Hf O O O Hf Hf O O O O O O O O O O O Hf O O Hf O Hf O Hf O O Hf Hf O O Hf O O Hf Hf Hf O O O O O Hf Hf Hf O O O O O O Hf O O O Hf Hf O O Hf Hf O O O O O Sc Sc O Sc Sc O Sc Mg Sc O O O O O O Mg", "tags": "1000110101101101010001000110101111010011010010111001100011011011001000101211222212112122121222211111122121122121211221122221211112122112111222121111111111111111111", "positions_angstrom": [[8.18, 1.059, 12.75], [0.661, 9.747, 8.019], [6.392, 0.08, 5.755], [7.056, 6.276, 7.644], [6.788, 2.35, 10.713], [6.58, 5.05, 9.775], [3.548, 4.322, 8.266], [3.476, 2.522, 12.148], [1.014, 5.761, 5.396], [1.345, 9.507, 10.567], [5.555, 3.83, 13.587], [2.032, 4.522, 5.695], [3.451, 1.648, 14.992], [6.842, 9.265, 9.822], [0.21, 8.219, 5.901], [8.986, 2.067, 9.318], [8.786, 9.761, 6.744], [3.488, 5.425, 9.451], [6.623, 9.384, 8.169], [3.448, 2.837, 8.914], [7.683, 5.137, 8.575], [6.908, 0.436, 13.513], [4.848, 4.446, 7.297], [6.923, 8.059, 5.819], [3.56, 4.6, 5.044], [-0.054, 5.526, 9.151], [2.839, 5.088, 12.019], [0.083, 6.417, 7.808], [1.495, 10.406, 9.227], [8.781, 2.547, 7.769], [7.324, 7.728, 10.228], [5.301, 6.6, 11.463], [1.95, 8.685, 11.808], [5.496, 9.489, 10.681], [0.452, 0.403, 5.641], [1.28, 3.347, 13.454], [10.4, 6.648, 6.198], [6.131, 1.59, 6.322], [0.089, 3.923, 9.029], [8.851, 7.301, 13.729], [1.228, 3.154, 5.246], [0.092, 2.634, 10.041], [7.602, 1.926, 6.881], [0.953, 1.858, 6.208], [1.035, 6.07, 10.233], [5.069, 4.354, 5.69], [8.898, 5.733, 9.557], [5.48, 1.14, 13.137], [9.639, 2.186, 11.405], [2.431, 1.623, 6.817], [10.278, 2.245, 7.262], [2.25, 3.552, 12.136], [8.129, 1.452, 10.828], [3.51, 1.493, 8.009], [5.62, 2.829, 5.37], [5.017, 1.381, 7.475], [8.285, 5.726, 13.583], [6.75, 6.312, 10.856], [8.871, 6.285, 5.711], [2.597, 5.996, 10.682], [0.874, 1.33, 9.53], [7.275, 6.494, 6.053], [7.601, 5.723, 12.135], [-0.085, 7.798, 14.06], [2.263, 4.556, 7.307], [8.531, 4.134, 7.637], [7.965, 10.383, 10.309], [10.399, 9.663, 6.574], [6.222, 5.468, 5.298], [3.064, 0.186, 8.818], [0.811, 7.972, 12.7], [7.186, 9.444, 6.634], [5.889, 9.108, 16.424], [3.568, 10.556, 22.488], [3.548, 1.711, 18.824], [8.791, 8.35, 18.318], [8.805, 2.909, 20.486], [7.064, 8.116, 22.442], [7.07, 10.559, 22.491], [5.316, 4.157, 22.07], [3.329, 5.704, 17.189], [7.067, 1.498, 20.965], [0.163, 1.636, 14.938], [9.093, 4.455, 17.16], [3.566, 2.863, 22.438], [-0.055, 10.544, 16.252], [3.571, 6.743, 20.964], [8.818, 0.379, 20.677], [1.846, 9.739, 16.616], [3.565, 5.306, 22.496], [5.167, 7.362, 14.087], [1.811, 2.903, 20.485], [0.071, 5.303, 22.5], [8.812, 8.157, 20.485], [5.32, 0.38, 20.673], [5.248, 6.463, 16.775], [5.831, 3.942, 16.379], [6.704, 9.344, 13.397], [1.916, 2.963, 18.466], [7.011, 4.155, 18.651], [1.732, 1.734, 16.956], [5.32, 9.408, 22.063], [5.313, 2.906, 20.482], [5.123, 5.424, 14.607], [7.066, 5.308, 22.5], [7.201, 5.481, 17.184], [7.032, 6.877, 18.751], [0.061, 2.861, 22.441], [8.814, 4.158, 22.075], [5.358, 8.206, 18.252], [5.319, 5.627, 20.68], [3.696, 4.174, 18.387], [7.067, 6.746, 20.97], [3.735, 9.463, 18.285], [7.039, 9.448, 18.672], [1.821, 9.405, 22.063], [0.071, 6.74, 20.968], [8.753, 2.862, 18.37], [8.661, 6.953, 16.786], [1.827, 8.152, 20.478], [7.06, 2.865, 22.443], [3.574, 8.114, 22.436], [8.819, 5.631, 20.688], [1.856, 8.538, 18.292], [3.567, 1.494, 20.963], [0.014, 5.984, 16.842], [0.077, 2.23, 18.933], [8.571, 9.477, 16.539], [-0.029, 6.917, 18.742], [0.076, 8.111, 22.435], [8.881, 1.41, 17.042], [1.819, 5.625, 20.678], [8.818, 9.41, 22.068], [7.03, 0.969, 15.066], [7.188, 5.843, 14.888], [0.069, 10.552, 22.494], [7.12, 0.294, 17.104], [5.374, 2.958, 18.307], [3.633, 6.98, 18.834], [1.816, 0.377, 20.674], [0.066, 1.493, 20.968], [1.817, 4.157, 22.07], [1.856, 7.032, 16.992], [5.32, 8.156, 20.478], [1.28, 3.334, 10.931], [3.057, 9.536, 12.642], [7.037, 1.658, 18.803], [1.882, 2.946, 15.313], [9.783, 2.568, 13.432], [-0.091, 9.238, 14.756], [3.37, 0.516, 16.967], [5.419, 2.326, 15.01], [5.294, 1.42, 16.942], [4.902, 8.375, 12.182], [3.521, 0.845, 13.129], [6.864, 8.109, 14.939], [-0.001, 9.505, 18.275], [1.409, 4.417, 17.087], [0.387, 6.539, 14.979], [2.926, 7.521, 11.179], [3.37, 4.791, 15.336], [9.097, 4.374, 13.833], [5.436, 2.787, 11.893]]}, "run_times": ["melt and quench of 2 cells with the learned potential PET-MAD, 64 runs (163 atoms): 2,967 to 6,470 s each on 4 vCPUs (AMD EPYC, Intel Xeon).", "r²SCAN relaxation, 128 runs (163 atoms): 99 to 826 s each on 16 vCPUs (AMD EPYC, Intel Xeon).", "HSE06 single point, 4 runs (163 atoms): 669 to 952 s each on 16 vCPUs (Intel Xeon)."]}